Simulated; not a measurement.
{"formula": "Ba3Fe2InO9", "space_group": "P-3m1", "property": "magnetic ordering temperature, exchange couplings and magnons", "method": {"name": "r²SCAN linear response, with a classical Monte Carlo", "program": "The DFT code and UppASD 6.0.2"}, "notes": ["The spins are turned slightly, with all the electrons free to relax, and the energy is mapped on E = −Σ J e·e over pairs of unit vectors, so a positive J favours parallel spins.", "The response leaves out the U with which the crystal was relaxed.", "The Curie–Weiss temperature is much rougher than an ordering temperature, and can have the wrong sign where couplings compete.", "A coupling's neighbours are the number of such pairs that an atom of its first site has, on average.", "The remaining notes are on the crystal's structure and ground state.", "r²SCAN+U can choose the wrong magnetic order, or give one to a crystal that really has none."], "caution": "Some of these results are doubtful; see the notes after them.", "values": {"curie_temperature_K": 394, "mean_field_temperature_K": 524, "curie_weiss_temperature_K": 524, "model_keeps_the_order": true, "magnon_bandwidth_meV": 133, "spin_wave_stiffness_meV_Å2": 347, "exchange_stiffness_pJ_per_m": 5.0, "mean_spins_with_what_they_induce_μB": {"Fe": 3.5}, "chief_couplings": [{"pair": "Fe–Fe", "distance_Å": 4.01, "neighbours": 3, "J_meV": 28.6}, {"pair": "Fe–Fe", "distance_Å": 5.69, "neighbours": 6, "J_meV": 2.3}, {"pair": "Fe–Fe", "distance_Å": 5.73, "neighbours": 3, "J_meV": 6.2}, {"pair": "Fe–Fe", "distance_Å": 9.0, "neighbours": 6, "J_meV": 2.0}, {"pair": "Fe–Fe", "distance_Å": 9.02, "neighbours": 12, "J_meV": 0.4}]}, "structure": {"cell": {"a": 5.694, "c": 6.992}, "sites": [["Ba", "1a", 0, 0, 0], ["Ba", "2d", "1/3", "2/3", 0.3273], ["Fe", "2d", "1/3", "2/3", 0.8352], ["In", "1b", 0, 0, 0.5], ["O", "3e", 0.5, 0, 0], ["O", "6i", 0.1753, 0.8247, 0.6803]], "relaxed_in": "r²SCAN+U (U = 2.5 eV on Fe)", "starting_structure": "a calculated one from the Alexandria database"}, "ground_state": {"method": "r²SCAN+U", "program": "dft", "energy_above_hull_meV_per_atom": 49, "magnetic_order": "ferromagnetic"}, "notes_on_the_results": {"notes": ["An oxide or a halide without a gap is often a false metal, whose couplings can be far from the real crystal's.", "In this calculation it is a metal.", "All of one atom's couplings add up to: Fe +135 meV. The model fades them out between 12 and 24 Å, and each sum is of the faded ones, though the chief couplings are given whole.", "In the model this order is stable against every small turn, so no spiral, canting or other order lies lower.", "The magnons are from linear spin-wave theory without anisotropy. Their stiffness is the geometric mean of three principal values that run from 270 to 390 meV Å². The higher magnons would be broadened by the electrons' spin flips.", "The response is on a k-mesh of 525 points, with a smearing of 0.1 eV.", "A metal's distant couplings converge slowly. In our test on 142 metals of up to 16 atoms, by the force theorem, a k-mesh 1.5 times as fine, with the couplings faded out by 36 Å, changed the mean-field temperature by a median 1%. It changed those stiffnesses and magnon speeds that we would give as values by a median 3%, and one in ten by over 14%, and it reversed the order's stability against small turns in 9 of the metals.", "The remaining notes are on the crystal's structure and ground state.", "The Fe ions lie on a symmetry axis and, by a rough count from the net moment, may have their d level partly filled, and no run started from a Jahn–Teller distortion that alternates from ion to ion. So r²SCAN+U could have missed a gap that needs such a distortion, or an order of the orbitals or charges.", "The crystal comes out as a metal with its U, which suits insulators: a U favours moments, and an order of charges or orbitals that would open a gap can be missed."]}, "run_times": {"this_property": ["r²SCAN single point (15 atoms, 100 k-points, spin-polarised, light settings): 34 s on 4 vCPUs (Intel Xeon).", "r²SCAN single point with exchange couplings (15 atoms, 525 k-points, spin-polarised): 14 min on 4 vCPUs (Intel Xeon).", "UppASD, classical Heisenberg Monte Carlo temperature scan with the model's ground state and spin waves (2 spins and 594 couplings per cell, supercells of some thousands of spins): 3.5 min on 2 vCPUs (AMD EPYC).", "Together these used 66 vCPU-minutes."]}}